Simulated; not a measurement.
{"formula": "BaSr3Pd", "space_group": "Cmc2_1", "property": "magnetic moments under pressure", "method": {"name": "r²SCAN+rVV10, from cells of slightly less and more volume with the shape and atoms relaxed, at 0 K", "program": "dft", "known_error": "In our tests of r²SCAN on three strongly magnetic metals, the net moment's fall with pressure was within 12% of the measured one in two of them, but three times too small in YFe₂, and in 29 crystals whose d ln m/d ln V was 1 or more, another meta-GGA found no magnetic order in half, and typically differed by a factor of two in the rest."}, "notes": ["Its molecules, chains or layers are only weakly bound to one another, so the modulus, and any slope per GPa, is rough."], "caution": "Some of these results are doubtful; see the notes after them.", "structure": {"cell": {"a": 8.618, "b": 15.171, "c": 7.2}, "sites": [["Ba", "4a", 0, 0.0843, 0], ["Sr", "4a", 0, 0.4156, 0.4681], ["Sr", "8b", 0.2473, 0.3287, 0.9849], ["Pd", "4a", 0, 0.2503, 0.2389]], "relaxed_in": "r²SCAN+rVV10", "starting_structure": "a calculated one from the Open Quantum Materials Database"}, "values": {"log_moment_slope_with_log_volume": -0.52, "hydrostatic_bulk_modulus_GPa": 14.8}, "ground_state": {"method": "r²SCAN+rVV10", "program": "dft", "energy_above_hull_meV_per_atom": 5, "magnetic_order": "ferromagnetic", "kind_of_order_is_decided_in_this_method": false}, "notes_on_the_results": {"notes": ["With 2% less and more volume (steps of 0.02 in ln V), and the shape and atoms relaxed, in the same magnetic order, the pressure changes by +0.31 and −0.28 GPa, which is a bulk modulus of 14.8 GPa. Each 1% of volume changes a by 0.29%, b by 0.40% and c by 0.31%.", "The integral of the spin density's size, which is 0.27 μB per atom, changes by +0.97% when squeezed and by −1.10% when stretched, so d ln m/d ln V is −0.52. The net moment changes by +0.011 and −0.014 μB per formula unit.", "Its elastic constants didn't settle whether the structure is mechanically stable, and these results are for it with its symmetry kept.", "The remaining notes are on the crystal's structure and ground state.", "The magnetic order is undecided, since no order with opposed spins was tried. DFT often gives a metal weak moments that the real one lacks, so this one's may not be real."]}, "run_times": {"this_property": ["r²SCAN+rVV10 relaxation in a fixed cell, 6 runs (10 atoms, 192 k-points, spin-polarised): from 2.0 min (1 step) to 5.5 min (3 steps) on 16 vCPUs, summing to 20 min."]}}